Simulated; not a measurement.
{"defect": "a dangling bond on N, backed by three Ga", "passivant": "OH", "place": "1.0 Å into the GaN from interface 2, the N face, (000-1), of GaN under SiO₂", "stack": "SiO₂ on the polar faces of GaN", "series": ["one dangling bond's passivants (at H174, a dangling bond on N, backed by three Ga) in a stack of SiO₂ on the polar faces of GaN, by the passivant", "OH on the dangling bonds in a stack of SiO₂ on the polar faces of GaN"], "model": "The clean cell has 266 atoms and is 11.5 × 11.5 Å in the plane. It repeats 12 Å of GaN and 13 Å of amorphous SiO₂, with no vacuum. In the plane the GaN has r²SCAN's lattice constant (a = 3.184 Å). The film is one small, fully bonded network of about 2.3 g/cm³, which stands in for the glass. Interface 1 has 12 Ga–O bonds to the film. Interface 2 has seven N–Si and four N–Ga bonds to the film, with four Ga atoms in the film beside it. Both faces' bonding was chosen by counting electrons, to fill every bond and to offset the crystal's polarisation. The cell has one threefold Ga atom and three threefold O atoms. The cell is one of 48 networks that were annealed by switching bonds under a model of springs, with six H atoms on chosen sorts of site. The learned potential PET-MAD relaxed the lowest, and r²SCAN chose among eight for a low energy, a clean gap, a small field in the channel and a usual density. The cell was aged until 47 anneals and pushes with PET-MAD proposed nothing that r²SCAN put 0.01 eV lower. r²SCAN then relaxed its atoms and its period. A real interface has many local structures, and this is only one.", "method": "Plane-wave PAW DFT in our DFT code, with waves that fade out about a cutoff of 510 eV and end at 561, the one k-point (¼, ¼, ¼) and 0.01 eV of Gaussian smearing. The meta-GGA r²SCAN and the screened hybrid HSE06 each relaxed all the atoms, at a fixed lattice. The learned potential PET-MAD, which knows no charge, relaxed 12 starts of the bare defect and 48 with the passivant, and proposed their forms. Rough neutral single points, and then the relaxed states' orbitals, suggested which charges could be stable with the Fermi level between about -1.1 and 4.8 eV on HSE06's scale below. No charge past ±4 was tried, nor past ±2 in a cell that differs from the clean one only by an O atom or an added H. r²SCAN relaxed the likeliest forms, and any that were built by rule, with the charge +1, 0 or −1 when bare and +2, +1 or 0 with the passivant. In each charge that the passivated one held, it also relaxed any new form among the lowest two that another learned potential found from those forms and 32 or more distortions. For the passivated defect that search had two rounds, whose starts and forms are counted together, repeats included. The second had more and other distortions, and handed up to twice as many forms to r²SCAN. HSE06 relaxed the lowest of them, and further starts. Each charge's lowest state was then solved again with a free spin and a search for lower electronic states. A charge counts only if it stays at the defect, and its periodic images are removed by this study's own solution of Komsa and Pasquarello's model for layered dielectrics. The single points are only of the charges that HSE06 holds. So small a cell can't show a shallow level. A layer's band edges are calculated apart, in the same functional on a k-mesh, and lined up by the potential at its inner atoms. They are the bulk material's, and lack a thin layer's confinement, though a monolayer's are those of the lone sheet. A crystal's have r²SCAN's shift from spin–orbit coupling, which nothing else has, and a glass's lie in the tails of its bands. No energy has vibrations or temperature.", "known_errors": "Against 10 measured activation energies of H₂'s reaction with dangling bonds and of the H's loss, with zero-point terms, HSE06 was 0.35 eV off on average (16% of their size). That missed our marks, but beat predicting no change between like cases. The others' mean misses were: HISS 0.36 eV (17%), r²SCAN 0.39 eV (18%). At the Si and Ge of a channel, its barriers counted from H₂ in the gas were on average 0.33 eV too low (21%), and its energies to free an H atom 0.48 eV too high (18%). Some of the measured barriers count from H₂ dissolved in the oxide, which could move that first error by 0.1 eV (6%) either way. Those are all in Si, SiGe, SiC or SiO₂, and no other material's, passivant's or step's energy was checked. r²SCAN's anharmonic X–H stretches were on average 2.6% from 12 measured ones, some of them on free surfaces. That failed our check, as it did no better between like cases than predicting no change. Against 10 measured levels of dangling bonds at Si and SiC under SiO₂, HSE06 was 0.58 eV off on average (28% of the gap). That failed our check, as it did no better between like cases than predicting no change. On Si its +1/0 levels were on average 0.31 eV too low (28%), and its 0/−1 levels 0.13 eV too high (12%). On SiC those of a C adatom over a second-layer C, which may not be the measured centre, were 2.01 eV too high (62%). On the hollow site, which was tried afterwards, its +1/0 level was 0.43 eV too low (13%), and its 0/−1 level 0.92 eV too high (28%). Against 46 measured levels of main-group defects in bulk crystals, placed in the middle of such stacks' channels, HSE06 gave a value for 43, and was 0.13 eV off on average (7% of the gap). That missed our marks, but beat predicting no change between like cases. Against 24 measured levels of transition metals placed likewise, HSE06 was 0.18 eV off on average (13% of the gap). That passed our check. Against 9 measured levels in insulators, which are less surely assigned, HSE06 gave a value for 7, and was 0.54 eV off on average (8% of the insulator's calculated gap), mostly too low. That missed our marks, but beat predicting no change between like cases. Against 36 measured valence offsets at insulators, HSE06 was 0.73 eV off on average (36% of their size), mostly too low. That missed our marks, but beat predicting no change between like cases. HSE06's isotropic hyperfine couplings were a median of 22% from 9 measured ones. That missed our marks, but beat predicting no change between like cases. This stack's HSE06 barrier for holes from GaN into amorphous SiO₂, at its (0001) face, is 1.16 eV (53%) under the median of 4 laboratories' measurements, which span 1.4 eV. This stack's HSE06 barrier for holes from GaN into amorphous SiO₂, at its (000-1) face, is 1.60 eV (60%) under the median of 2 laboratories' measurements, which span 1.1 eV. This stack's HSE06 barrier for electrons from GaN into amorphous SiO₂, at its (0001) face, is 0.31 eV (11%) over one laboratory's measurement. This stack's HSE06 barrier for electrons from GaN into amorphous SiO₂, at its (000-1) face, is 1.10 eV (52%) over one laboratory's measurement. A 4×4 k-mesh moved r²SCAN's formation energies of seven defects by up to 0.03 eV (about 1%) in a stack on Si that is 12 Å wide, and a Si vacancy's by 0.18 eV (about 5%) in one of 11 Å. The search for forms had one round unless the method says two, and it can miss a lower one, above all in a glass. After one round, a harder search put some charge over 0.1 eV lower in r²SCAN in 18 of 70 random defects, by 0.55 eV on average (19% of those formation energies) and up to 1.3. After two, a third round did so in 8 of 50 others, by 0.47 eV on average (23% of those formation energies) and up to 1.0. A state with fewer than two unpaired electrons had our DFT code's light search for lower electronic states, and its standard one lowered none of 180 such states. In 139 defects, VASP's r²SCAN levels on the same structures differed by 0.02 eV on average (0.8% of the first layer's HSE06 gap). In 73 cases drawn at random, a wider search from another seed found a passivated form over 0.1 eV lower in r²SCAN for 21, by up to 3.44 eV (74% of its binding energy). In 69 cases, VASP's r²SCAN binding energy on the same structures differed by 0.03 eV on average (0.5%).", "notes": ["The stack was built round an H atom at this site, so a larger passivant may have less room than one that was there as the insulator grew.", "In each charge the search preferred forms in which the passivant stays as a cap on that atom. One with other bonds can be lower.", "In HSE06's charge +2 the group has come apart, as H268 has left it.", "Where a charge has rebonded, that goes into its binding and reaction energies too.", "With the passivant: In HSE06's charge +2 every held start rebonded, so that the defect left the site at which it was made, or spread into the glass. A level to a charge that stayed includes that rearrangement, which needn't be undone when the carrier returns.", "With the passivant: In r²SCAN charge +1 lies 0.26 eV lower, by its relaxation alone, once the defect has moved to a site nearby, which isn't counted here.", "With the passivant: The defect may have further levels in its own layer's wider gap, since a charge whose orbital lies in the bands of GaN can't be kept on it here.", "With the passivant: In charge +2 it lies 0.7 Å into the amorphous SiO₂ from interface 2, the N face, (000-1), of GaN under SiO₂.", "With the passivant: In charge +1 it lies 0.3 Å into the amorphous SiO₂ from interface 2, the N face, (000-1), of GaN under SiO₂.", "With the passivant: In charge 0 it lies 0.2 Å into the amorphous SiO₂ from interface 2, the N face, (000-1), of GaN under SiO₂."], "conventions": "Edges, levels and orbitals count from each functional's own valence edge of GaN, where that layer comes nearest to the bare defect. A built-in field makes that edge vary with depth, which moves any energy that changes the charge. A binding energy is what it takes to remove the passivant, and a reaction energy is negative where passivation gives energy off. An energy at an edge or at mid-gap has the Fermi level there in GaN, and each defect in its lowest held charge. Atoms keep their numbers in the clean stack, added ones follow those, and z runs across the layers. Each near atom is at its periodic image nearest the defect, so a bond may cross the cell's edge. An IAO charge is an atom's charge in our DFT code's intrinsic atomic orbitals.", "band_edges_eV": {"HSE06": {"GaN": {"valence": 0.0, "conduction": 3.21}, "amorphous SiO₂": {"valence": -1.06, "conduction": 6.41}}, "HISS": {"GaN": {"valence": 0.0, "conduction": 4.06}, "amorphous SiO₂": {"valence": -1.29, "conduction": 7.25}}, "TASK": {"GaN": {"valence": 0.0, "conduction": 3.11}, "amorphous SiO₂": {"valence": -0.89, "conduction": 7.6}}, "r²SCAN": {"GaN": {"valence": 0.0, "conduction": 2.36}, "amorphous SiO₂": {"valence": -0.76, "conduction": 5.6}}, "G₀W₀ from HSE06, in the bulk crystal, on HSE06's scale, with no like correction to the defect's levels": {"known_error": "G₀W₀'s edges aren't shown to be better than the hybrids'. It has no vertex terms or vibrations, its gap of Si is 1.41 eV, or 26% over the 1.12 measured at room temperature, and a start from r²SCAN made seven crystals' gaps 6 to 15% narrower.", "GaN": {"valence": -0.8, "conduction": 3.11}}}, "binding_energy_eV": {"against a free OH radical": {"with both in charge 0": {"HSE06": 2.09, "HISS": 2.03, "r²SCAN": 2.12}, "at the valence edge": {"HSE06": 3.16, "HISS": 3.59, "r²SCAN": 2.19}, "at mid-gap": {"HSE06": 2.09, "HISS": 2.03, "r²SCAN": 2.11}, "at the conduction edge": {"HSE06": 0.56, "HISS": 0.08, "r²SCAN": 0.93}}}, "reaction_energy_at_mid-gap_eV": {"exchanging atoms with O₂ molecules and H₂ molecules": {"HSE06": -1.7, "HISS": -1.8, "r²SCAN": -1.66}, "from H₂O, giving off 1/2 H₂": {"HSE06": 0.92, "HISS": 0.95, "r²SCAN": 0.83}}, "effect on the gap of GaN": {"bare, it has a deep level in the gap; with the passivant, it has a deep level in the gap, with a charge that has rebonded": ["HSE06", "HISS", "TASK", "r²SCAN"]}, "lowest_held_charges_as_the_Fermi_level_rises_through_that_gap": {"bare": {"HSE06": ["0", "−1"], "HISS": ["0", "−1"], "TASK": ["0", "−1"], "r²SCAN": ["0", "−1"]}, "passivated": {"HSE06": ["+2", "0"], "HISS": ["+2", "0"], "TASK": ["+2", "0"], "r²SCAN": ["+2", "0"]}}, "charge_transition_levels_eV": {"bare": {"0/−1": {"HSE06": 1.68, "HISS": 2.1, "TASK": 1.19, "r²SCAN": 1.17}}, "passivated": {"+2/+1, which are never the lowest together in HSE06": {"HSE06": 0.86, "HISS": 1.2, "TASK": 0.59, "r²SCAN": 0.25}, "+2/0": {"HSE06": 0.54, "HISS": 0.78, "TASK": 0.15, "r²SCAN": 0.03}, "+1/0, which are never the lowest together in HSE06": {"HSE06": 0.22, "HISS": 0.36, "TASK": -0.28, "r²SCAN": -0.18}}}, "agreement_of_the_functionals": {"spread_of_the_binding_energy_at_mid-gap": "0.08 eV, or 4% of HSE06's binding energy", "all_give_the_reaction_with_the_elements_one_sign": true}, "bare_at_mid-gap_in_HSE06": [{"charge": "0", "net_spin_moment_mu_B": 1, "atoms": [{"atom": "N15", "bonds_angstrom": {"Ga29": 1.92, "Ga22": 1.921, "Ga30": 1.924}, "bond_angles_degrees": [113.0, 119.2, 119.4], "iao_charge": -0.57, "iao_charge_in_the_clean_stack": -0.83}], "largest_move_of_a_host_atom_angstrom": {"within 5 Å": 0.19, "beyond": 0.02}, "hirshfeld_spins": {"N15": 0.76}, "hyperfine_couplings_MHz": [{"atom": "N15", "isotope": "N-14", "isotropic": 36.8, "principal_values": [-3.4, -3.4, 117.4]}, {"atom": "Ga29", "isotope": "Ga-69", "isotropic": -114.2, "principal_values": [-116.9, -115.1, -110.5]}, {"atom": "Ga22", "isotope": "Ga-69", "isotropic": -107.8, "principal_values": [-110.4, -108.2, -104.9]}, {"atom": "Ga30", "isotope": "Ga-69", "isotropic": -96.5, "principal_values": [-99.1, -96.9, -93.5]}], "localised_orbitals": [{"eV": 2.28, "spin": "down", "filling": 0.0, "share_on_the_near_atoms": 0.93, "largest_shares": {"N15": 0.69}}], "included_correction_for_periodic_images_eV": 0.0}], "passivated_in_HSE06": [{"charge": "+2", "net_spin_moment_mu_B": 2, "atoms": [{"atom": "O267", "bonds_angstrom": {"N15": 1.221}, "iao_charge": -0.02}, {"atom": "H268", "bonds_angstrom": {"O166": 0.984}, "iao_charge": 0.43}, {"atom": "N15", "bonds_angstrom": {"O267": 1.221, "Ga22": 2.15, "Ga30": 2.155, "Ga29": 2.167}, "bond_angles_degrees": [95.3, 107.2, 112.8, 113.5, 113.6, 114.4], "iao_charge": -0.2, "iao_charge_in_the_clean_stack": -0.83}], "new_bonds_angstrom": {"N15–O267": 1.22, "O166–H268": 0.98}, "largest_move_of_a_host_atom_angstrom": {"within 5 Å": 0.34, "beyond": 0.1}, "hirshfeld_spins": {"O267": 0.91, "N15": 0.64}, "hyperfine_couplings_MHz": [{"atom": "O267", "isotope": "O-17", "isotropic": -39.8, "principal_values": [-86.3, -84.9, 51.7]}, {"atom": "Ga30", "isotope": "Ga-69", "isotropic": 1.1, "principal_values": [-11.3, -11.1, 25.6]}, {"atom": "Ga29", "isotope": "Ga-69", "isotropic": 6.6, "principal_values": [-2.8, -1.9, 24.6]}, {"atom": "Ga22", "isotope": "Ga-69", "isotropic": -5.8, "principal_values": [-18.4, -18.2, 19.2]}], "localised_orbitals": [{"eV": 1.17, "spin": "down", "filling": 0.0, "share_on_the_near_atoms": 0.9, "largest_shares": {"O267": 0.4, "N15": 0.28, "Ga22": 0.08}}, {"eV": 1.29, "spin": "down", "filling": 0.0, "share_on_the_near_atoms": 0.9, "largest_shares": {"O267": 0.41, "N15": 0.29}}], "included_correction_for_periodic_images_eV": 0.51}, {"charge": "+1", "net_spin_moment_mu_B": 1, "atoms": [{"atom": "O267", "bonds_angstrom": {"H268": 1.015, "N15": 1.33}, "bond_angles_degrees": [109.9], "iao_charge": -0.17}, {"atom": "H268", "bonds_angstrom": {"O267": 1.015}, "iao_charge": 0.41}, {"atom": "N15", "bonds_angstrom": {"O267": 1.33, "Ga29": 2.012, "Ga22": 2.026, "Ga30": 2.143}, "bond_angles_degrees": [96.2, 105.4, 108.9, 112.3, 116.8, 117.2], "iao_charge": -0.36, "iao_charge_in_the_clean_stack": -0.83}], "new_bonds_angstrom": {"N15–O267": 1.33, "O267–H268": 1.01}, "largest_move_of_a_host_atom_angstrom": {"within 5 Å": 0.2, "beyond": 0.13}, "hirshfeld_spins": {"O267": 0.41, "N15": 0.29}, "hyperfine_couplings_MHz": [{"atom": "O267", "isotope": "O-17", "isotropic": -50.6, "principal_values": [-217.9, 31.8, 34.2]}, {"atom": "Ga30", "isotope": "Ga-69", "isotropic": -39.4, "principal_values": [-61.2, -61.0, 3.9]}, {"atom": "H268", "isotope": "H-1", "isotropic": -29.9, "principal_values": [-60.3, -43.9, 14.5]}, {"atom": "N15", "isotope": "N-14", "isotropic": 10.7, "principal_values": [-7.7, -6.7, 46.6]}], "localised_orbitals": [{"eV": 1.0, "spin": "down", "filling": 0.0, "share_on_the_near_atoms": 0.9, "largest_shares": {"O267": 0.36, "N15": 0.27, "Ga30": 0.06, "O166": 0.06}}], "included_correction_for_periodic_images_eV": 0.12}, {"charge": "0", "net_spin_moment_mu_B": 0, "atoms": [{"atom": "O267", "bonds_angstrom": {"H268": 0.995, "N15": 1.442}, "bond_angles_degrees": [107.4], "iao_charge": -0.46}, {"atom": "H268", "bonds_angstrom": {"O267": 0.995}, "iao_charge": 0.39}, {"atom": "N15", "bonds_angstrom": {"O267": 1.442, "Ga29": 1.946, "Ga22": 1.946, "Ga30": 1.955}, "bond_angles_degrees": [85.2, 110.1, 110.7, 116.0, 116.2, 116.7], "iao_charge": -0.5, "iao_charge_in_the_clean_stack": -0.83}], "new_bonds_angstrom": {"N15–O267": 1.44, "O267–H268": 1.0}, "largest_move_of_a_host_atom_angstrom": {"within 5 Å": 0.37, "beyond": 0.06}, "localised_orbitals": [{"eV": -0.03, "spin": "both", "filling": 1.0, "share_on_the_near_atoms": 0.75, "largest_shares": {"O267": 0.29, "N15": 0.2, "O164": 0.06}}], "included_correction_for_periodic_images_eV": 0.0, "near_atoms_angstrom": {"O267": [0.08, -0.4, -0.28], "H268": [-0.26, 0.38, -0.81], "N15": [0.18, 0.02, 1.09], "O166": [-1.17, 1.55, -1.18], "Ga29": [-0.28, -1.82, 1.52], "Ga30": [-1.08, 1.39, 1.69], "Ga22": [2.0, 0.57, 1.51], "O216": [2.23, 0.99, -1.1], "Si208": [-2.62, 1.02, -0.71], "O255": [-2.71, -0.5, -1.15], "O164": [1.88, -1.68, -1.64], "N14": [-2.81, 0.85, 1.05], "Si179": [2.88, -0.52, -1.23], "N13": [-2.07, -2.29, 0.73], "N3": [1.09, -3.02, 0.93], "Ga165": [-0.58, 3.24, -0.86], "O253": [-1.36, -2.39, -2.15], "O240": [-1.5, -0.21, -3.49], "N44": [-0.27, -1.76, 3.5], "N37": [1.98, 0.55, 3.48], "Ga60": [0.22, 0.02, 4.15]}}], "hydrogen's_vibrations_in_r²SCAN": {"charge": "0", "stretches_with_only_that_bond's_atoms_moving_per_cm": [{"bond": "O267–H268", "length_angstrom": 1.002, "with_H": {"harmonic": 2987, "anharmonic_fundamental": 2591}, "with_D": {"harmonic": 2175, "anharmonic_fundamental": 1969}}]}, "higher_forms_with_the_passivant": {"charge +2": {"r²SCAN": [{"eV_higher": 0.61, "net_spin_moment_mu_B": 0, "new_bonds_angstrom": {"N15–O267": 1.24, "O166–H268": 0.99}, "broken_bonds_angstrom": {"N15–Ga30": 2.44}}]}, "charge 0": {"r²SCAN": [{"eV_higher": 0.28, "net_spin_moment_mu_B": 0, "new_bonds_angstrom": {"N15–O267": 1.48, "O267–H268": 0.99}}]}}, "run_times": ["r²SCAN relaxation in our DFT code, 7 runs (265 to 266 atoms): 59 to 302 s each on 16 vCPUs (AMD EPYC, Intel Xeon).", "search of the defect's forms with the learned potential PET-MAD, 3 runs (265 to 267 atoms): 176 to 562 s each on 16 vCPUs (AMD EPYC, Intel Xeon).", "r²SCAN single point with a search for lower states in our DFT code, 5 runs (265 to 266 atoms): 203 to 1,877 s each on 16 vCPUs (AMD EPYC, Intel Xeon).", "r²SCAN rough single points on the proposed forms in our DFT code, 3 runs (265 to 267 atoms): 121 to 188 s each on 16 vCPUs (AMD EPYC 9755, Intel Xeon).", "HSE06 relaxation in our DFT code (266 atoms): 371 s on 16 vCPUs (AMD EPYC).", "HSE06 single point with a search for lower states in our DFT code, 4 runs (265 to 266 atoms): 41 to 72 s each on one H200.", "HSE06 relaxation in our DFT code, 3 runs (265 atoms): 22 to 31 s each on one H200.", "HISS single point with a search for lower states in our DFT code, 3 runs (265 to 266 atoms): 55 to 93 s each on one H200.", "TASK single point with a search for lower states in our DFT code, 3 runs (265 to 266 atoms): 142 to 531 s each on 16 vCPUs (AMD EPYC, Intel Xeon).", "r²SCAN relaxation in our DFT code, 14 runs (267 atoms): 12 to 42 s each on one H100.", "relaxations with a learned potential, and not DFT, 6 runs (267 atoms): 8 to 18 s each on one shared H100.", "r²SCAN single point with a search for lower states in our DFT code, 3 runs (267 atoms): 15 to 40 s each on one H100.", "HSE06 relaxation in our DFT code, 5 runs (267 atoms): 18 to 67 s each on one H100.", "HSE06 single point with a search for lower states in our DFT code, 3 runs (267 atoms): 42 to 171 s each on one H100.", "HISS single point with a search for lower states in our DFT code, 3 runs (267 atoms): 55 to 117 s each on one H100.", "TASK single point with a search for lower states in our DFT code, 3 runs (267 atoms): 14 to 35 s each on one H100.", "r²SCAN displacements of hydrogen in our DFT code (267 atoms): 655 s on 16 vCPUs (AMD EPYC 9755)."]}